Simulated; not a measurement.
{"material": "amorphous SiO₂/largely crystalline HfO₂ with an oxide layer of Tm, at 3.6×10¹⁴ cations/cm²", "family": "thinner and thicker dipole layers between amorphous silica and largely crystalline hafnia", "design": {"dopant": "Tm", "codopant": null, "share": 50, "cations": 4}, "added_cations_1e14_per_cm2": {"Tm": 3.63}, "method": "Learned potentials made this structure. NEP89 quenched the two films, and PET-MAD relaxed them, and then, with every mass set to 25 u, melted the middle of the stack at 5000 K, held it at 3200 K for 4.5 ps, cooled it to 1400 K in 9 ps and then to 100 K, and relaxed it. r²SCAN in our DFT code at 500 eV (PAW, Γ point, dipole correction) then relaxed it for up to 12 steps, towards 0.12 eV/Å. Atoms tagged 0 stayed where the potentials put them, and those tagged 2 moved as one body. The undoped stacks' and crystalline oxides' values were calculated beforehand in our DFT code, with the same PAW files. A threshold shift is the vacuum step of a blank, which is the same stack with a layer of HfO₂, less this stack's. The learned potential is poor for open 4f shells, so it melted Lu in place of Tm, and only the DFT relaxation tells the two apart. There Tm is trivalent, with its 4f electrons held in the core, so their levels are left out of the gap. The blank's layer has as many cations as this one. What HSE06 adds to the blank is taken from a blank with eight. No cell was tested for whether bonds still join the silica to the hafnia.", "check_against_measurements": "At this dose the method failed its check. With La, Al and Y, mean shifts from the blank were 0.165 V off, where predicting no shift gives 0.166, though the three came out in the measured order. From the stack with no layer, which wasn't the check's zero, they were 0.05 V off. The measured values were interpolated or scaled from other doses, and the other elements and quantities are unchecked at this one. No measured shift was compared for Tm.", "limits": "There is no silicon channel, gate metal or fixed charge, and the layer was put at the interface by hand. The potentials have no explicit long-range electrostatics. PET-MAD's energies favour large dipoles more than r²SCAN's do, so it probably exaggerates differences between layers. The slab's free faces can set its gap. The melt's height is fixed by an assumed volume for each oxide, which the added thickness mostly repeats.", "note": "This is one small glass. Its step scatters from glass to glass by 0.6 to 1.2 V, depending on the layer, so only the mean of many is a prediction. A state's shares are as our DFT code divides it among the atoms, and another division would give other shares.", "caution": "Some of these results are doubtful; see the notes after them.", "zero_of_the_shifts": "The blank only adds HfO₂ to HfO₂, which should shift nothing, yet its vacuum step lies 0.21 ± 0.05 V from that of the stack with no layer, for an unknown cause. So the zero of these shifts is unsure by about that much, and those from the blank were mostly more negative than the measured ones. This layer's mean shift is negative from the blank and positive from the stack with no layer, so the calculation doesn't show which way it moves a threshold.", "threshold_shift_of_all_cells_V": {"mean": -0.012, "standard_error": 0.068, "cells": 128, "mean_from_the_stack_with_no_layer": 0.201}, "r2SCAN": {"vacuum_step_hafnia_less_silica_eV": -1.368, "slab_gap_eV": 3.984, "highest_filled_state_shares": {"O": 0.93, "Si": 0.01, "Hf": 0.02, "Tm": 0.04}, "lowest_empty_state_shares": {"O": 0.4, "Si": 0.01, "Hf": 0.59, "Tm": 0.0}, "threshold_shift_V": -0.879, "largest_force_left_eV_per_angstrom": 0.103, "dopants": {"Tm": {"effective_coordination_number": 5.41, "oxygen_bond_angstrom": 2.254, "share_of_its_oxygens_on_Si": 0.59, "share_of_its_oxygens_on_Hf": 0.41}}, "Si_O_Si_bridges": 41, "oxygens_on_one_Si": 14, "O_O_bonds": 0}, "structure_from_the_learned_potentials": {"cell_angstrom": [10.5, 10.5, 28.0], "elements": "O O O O Si Si O Si Si Si Si O O Si O O O O Si O O O Si O O O Si Si O Si Si Si Si O O O O Si O O O Si O Si O O O O Si O O O O O O Si Si O Si O O O O O Si O O O O Si O O Hf O O O O O O O O O O O O O O Hf O Hf O Hf O O Hf O O O O O Hf Hf O Hf O O O O O Hf O Hf Hf Hf O Hf O Hf O Hf O O O O O O Hf Hf Hf O Hf O O O Hf Hf Hf O O O O Hf Hf O O O O Tm O O Tm Tm O Tm", "tags": "1110011010111111010010010010010001010111011110111000001101001110101001011121111211222112221122121211212122222221122212121212111222121121211211121111111111", "positions_angstrom": [[1.782, 3.293, 10.7], [2.761, 8.106, 17.318], [8.224, 4.367, 17.186], [1.158, 9.436, 7.336], [10.282, 9.322, 8.142], [5.968, 5.679, 12.629], [1.052, 8.355, 11.498], [3.871, 9.848, 6.65], [1.341, 2.318, 14.206], [7.702, 5.45, 6.601], [3.78, 0.222, 9.561], [3.332, 7.247, 9.964], [1.545, 5.872, 11.148], [9.461, 4.113, 14.079], [3.341, 8.062, 12.324], [9.409, 5.63, 14.644], [6.388, 6.367, 6.402], [10.176, 10.33, 12.295], [8.786, 3.986, 8.994], [4.925, 8.612, 6.48], [10.254, 4.529, 9.504], [4.45, 1.598, 8.971], [5.206, 7.167, 7.163], [8.663, 8.301, 11.551], [5.641, 7.363, 8.728], [8.546, 9.056, 5.562], [2.308, 7.318, 11.231], [4.771, 2.083, 7.458], [7.656, 3.997, 5.867], [1.301, 4.67, 10.026], [1.164, 9.407, 5.724], [3.706, 4.853, 8.058], [9.131, 0.048, 5.965], [4.737, 5.003, 9.302], [3.899, 6.18, 7.122], [7.54, 1.823, 12.296], [9.299, 10.493, 7.594], [7.758, 3.348, 11.815], [6.126, 8.915, 12.503], [4.853, 5.571, 13.755], [9.624, 7.906, 7.681], [10.06, 9.102, 11.268], [2.538, 2.711, 15.237], [7.565, 8.179, 12.794], [4.629, 9.798, 10.609], [0.422, 7.996, 5.316], [2.521, 0.772, 10.454], [5.467, 6.477, 11.299], [4.816, 6.54, 9.851], [3.931, 3.467, 7.226], [6.352, 2.299, 7.326], [4.395, 0.877, 6.415], [0.125, 0.099, 5.258], [2.744, 9.601, 5.465], [8.346, 8.765, 14.095], [2.69, 2.144, 11.393], [9.46, 7.758, 6.046], [0.522, 3.67, 13.983], [7.792, 2.586, 6.672], [8.871, 6.288, 5.825], [7.922, 3.463, 10.225], [9.022, 4.083, 12.499], [7.227, 6.617, 13.082], [8.246, 1.367, 5.683], [4.555, 9.226, 12.154], [8.867, 2.793, 7.883], [4.172, 2.464, 11.806], [2.251, 5.004, 8.757], [7.91, 5.144, 8.207], [2.123, 9.525, 17.857], [3.472, 9.816, 8.238], [10.248, 9.474, 9.721], [4.116, 4.497, 15.265], [8.35, 0.556, 17.007], [1.486, 9.48, 22.739], [2.655, 0.46, 17.228], [1.878, 1.718, 12.773], [5.75, 6.006, 18.944], [0.3, 7.221, 16.803], [6.729, 5.982, 22.742], [5.586, 4.86, 16.663], [3.157, 2.408, 19.034], [1.801, 7.73, 20.922], [9.544, 9.485, 22.689], [9.54, 5.989, 22.696], [5.673, 9.492, 18.967], [0.734, 4.205, 17.103], [5.581, 0.732, 22.31], [4.331, 4.24, 20.729], [8.173, 5.986, 21.22], [0.369, 2.135, 18.33], [4.493, 7.737, 18.61], [4.331, 0.733, 20.724], [7.056, 4.234, 20.926], [9.702, 4.167, 18.51], [7.055, 0.734, 20.926], [3.201, 6.051, 18.959], [4.287, 5.992, 22.687], [8.378, 6.117, 19.042], [8.364, 7.75, 16.891], [5.585, 4.234, 22.314], [4.565, 0.79, 18.563], [7.055, 7.734, 20.928], [4.687, 4.253, 18.64], [1.804, 0.732, 20.922], [9.583, 0.734, 20.736], [9.543, 2.484, 22.691], [6.73, 9.484, 22.742], [1.801, 4.236, 20.916], [2.919, 9.482, 21.206], [4.288, 9.485, 22.679], [9.487, 0.75, 18.62], [9.725, 7.513, 15.126], [0.338, 0.732, 22.317], [9.582, 4.236, 20.737], [5.58, 7.733, 22.314], [8.63, 2.92, 14.812], [0.339, 4.233, 22.317], [5.645, 0.42, 16.923], [0.336, 7.731, 22.32], [3.152, 9.554, 19.156], [1.485, 5.979, 22.74], [8.429, 9.388, 19.031], [1.486, 2.486, 22.733], [6.436, 4.178, 12.266], [2.632, 5.82, 15.493], [7.078, 6.049, 17.408], [2.921, 5.984, 21.209], [8.171, 9.484, 21.218], [4.288, 2.485, 22.678], [2.004, 2.543, 17.28], [6.729, 2.484, 22.738], [5.258, 2.834, 14.914], [0.516, 1.007, 14.7], [8.173, 2.484, 21.216], [9.781, 7.61, 18.56], [2.92, 2.485, 21.204], [3.275, 4.126, 17.244], [8.499, 2.457, 19.135], [9.583, 7.731, 20.736], [0.541, 9.535, 18.268], [1.858, 5.967, 17.277], [6.977, 9.486, 17.406], [4.33, 7.732, 20.726], [0.704, 8.452, 14.371], [5.822, 7.774, 17.052], [6.945, 0.745, 14.665], [1.621, 9.926, 13.309], [3.995, 10.34, 13.176], [0.377, 5.941, 18.921], [6.896, 2.261, 16.242], [5.493, 1.566, 13.292], [5.663, 2.536, 18.363], [8.812, 0.849, 13.877]]}, "structure_after_r2SCAN": {"cell_angstrom": [10.5, 10.5, 28.0], "elements": "O O O O Si Si O Si Si Si Si O O Si O O O O Si O O O Si O O O Si Si O Si Si Si Si O O O O Si O O O Si O Si O O O O Si O O O O O O Si Si O Si O O O O O Si O O O O Si O O Hf O O O O O O O O O O O O O O Hf O Hf O Hf O O Hf O O O O O Hf Hf O Hf O O O O O Hf O Hf Hf Hf O Hf O Hf O Hf O O O O O O Hf Hf Hf O Hf O O O Hf Hf Hf O O O O Hf Hf O O O O Tm O O Tm Tm O Tm", "tags": "1110011010111111010010010010010001010111011110111000001101001110101001011121111211222112221122121211212122222221122212121212111222121121211211121111111111", "positions_angstrom": [[1.803, 3.278, 10.698], [2.843, 8.08, 17.333], [8.304, 4.338, 17.205], [1.158, 9.436, 7.336], [10.282, 9.322, 8.142], [6.029, 5.649, 12.635], [1.093, 8.342, 11.494], [3.871, 9.848, 6.65], [1.412, 2.296, 14.218], [7.702, 5.45, 6.601], [3.798, 0.214, 9.561], [3.369, 7.225, 9.974], [1.568, 5.857, 11.153], [9.537, 4.09, 14.079], [3.38, 8.056, 12.319], [9.465, 5.609, 14.64], [6.388, 6.367, 6.402], [10.235, 10.318, 12.296], [8.786, 3.986, 8.994], [4.925, 8.612, 6.48], [10.262, 4.515, 9.504], [4.45, 1.598, 8.971], [5.206, 7.167, 7.163], [8.712, 8.29, 11.563], [5.641, 7.363, 8.728], [8.546, 9.056, 5.562], [2.34, 7.298, 11.231], [4.771, 2.083, 7.458], [7.656, 3.997, 5.867], [1.309, 4.655, 10.029], [1.164, 9.407, 5.724], [3.706, 4.853, 8.058], [9.131, 0.048, 5.965], [4.754, 4.99, 9.286], [3.899, 6.18, 7.122], [7.629, 1.803, 12.301], [9.299, 10.493, 7.594], [7.834, 3.331, 11.828], [6.173, 8.883, 12.488], [4.921, 5.558, 13.768], [9.624, 7.906, 7.681], [10.104, 9.094, 11.269], [2.613, 2.679, 15.246], [7.614, 8.156, 12.8], [4.666, 9.792, 10.601], [0.422, 7.996, 5.316], [2.549, 0.755, 10.472], [5.513, 6.42, 11.293], [4.848, 6.515, 9.854], [3.931, 3.467, 7.226], [6.352, 2.299, 7.326], [4.395, 0.877, 6.415], [0.125, 0.099, 5.258], [2.744, 9.601, 5.465], [8.374, 8.741, 14.113], [2.721, 2.136, 11.392], [9.46, 7.758, 6.046], [0.599, 3.652, 14.005], [7.792, 2.586, 6.672], [8.871, 6.288, 5.825], [7.939, 3.465, 10.233], [9.11, 4.064, 12.494], [7.292, 6.589, 13.066], [8.246, 1.367, 5.683], [4.604, 9.214, 12.144], [8.867, 2.793, 7.883], [4.205, 2.466, 11.794], [2.251, 5.004, 8.757], [7.91, 5.144, 8.207], [2.211, 9.498, 17.87], [3.472, 9.816, 8.238], [10.266, 9.469, 9.721], [4.196, 4.48, 15.278], [8.44, 0.522, 17.001], [1.577, 9.451, 22.751], [2.736, 0.43, 17.237], [1.931, 1.707, 12.78], [5.837, 5.983, 18.964], [0.374, 7.184, 16.796], [6.82, 5.953, 22.754], [5.666, 4.841, 16.68], [3.238, 2.385, 19.045], [1.892, 7.701, 20.934], [9.635, 9.456, 22.701], [9.631, 5.96, 22.708], [5.756, 9.468, 18.976], [0.811, 4.171, 17.127], [5.672, 0.703, 22.322], [4.422, 4.21, 20.741], [8.264, 5.956, 21.232], [0.456, 2.086, 18.33], [4.576, 7.709, 18.624], [4.422, 0.703, 20.736], [7.148, 4.205, 20.938], [9.78, 4.136, 18.522], [7.147, 0.704, 20.938], [3.289, 6.019, 18.967], [4.378, 5.963, 22.699], [8.461, 6.094, 19.05], [8.444, 7.731, 16.896], [5.676, 4.205, 22.326], [4.651, 0.768, 18.582], [7.146, 7.705, 20.94], [4.763, 4.235, 18.65], [1.895, 0.703, 20.934], [9.674, 0.705, 20.748], [9.634, 2.454, 22.703], [6.821, 9.455, 22.754], [1.892, 4.207, 20.928], [3.01, 9.452, 21.218], [4.379, 9.456, 22.691], [9.57, 0.717, 18.625], [9.776, 7.484, 15.142], [0.429, 0.703, 22.329], [9.673, 4.207, 20.749], [5.672, 7.704, 22.326], [8.706, 2.9, 14.811], [0.43, 4.204, 22.329], [5.736, 0.413, 16.951], [0.427, 7.702, 22.332], [3.235, 9.53, 19.17], [1.576, 5.95, 22.752], [8.509, 9.366, 19.042], [1.577, 2.457, 22.745], [6.508, 4.139, 12.314], [2.7, 5.795, 15.495], [7.162, 6.026, 17.428], [3.012, 5.954, 21.22], [8.262, 9.455, 21.23], [4.379, 2.455, 22.69], [2.086, 2.51, 17.289], [6.821, 2.454, 22.75], [5.331, 2.826, 14.928], [0.595, 0.986, 14.714], [8.264, 2.454, 21.228], [9.871, 7.585, 18.563], [3.011, 2.456, 21.216], [3.351, 4.099, 17.251], [8.587, 2.425, 19.14], [9.674, 7.702, 20.748], [0.629, 9.499, 18.287], [1.939, 5.933, 17.278], [7.057, 9.461, 17.417], [4.421, 7.703, 20.738], [0.715, 8.464, 14.37], [5.9, 7.749, 17.07], [6.997, 0.745, 14.668], [1.693, 9.907, 13.298], [4.058, 10.334, 13.163], [0.46, 5.924, 18.935], [6.973, 2.253, 16.264], [5.562, 1.572, 13.277], [5.742, 2.519, 18.394], [8.879, 0.81, 13.898]]}, "notes_on_the_results": {"known_limit": "Where our DFT code holds a lanthanide's 4f shell in the core, it uses pslibrary's PAW files with an added f projector. That projector was set by agreement with VASP, so a repeat in VASP isn't wholly independent. "}, "run_times": ["melt and quench of 2 cells with the learned potential PET-MAD, 64 runs (154 atoms): 1,906 to 5,126 s each on 4 vCPUs (AMD EPYC, Intel Xeon).", "r²SCAN relaxation in our DFT code, 128 runs (154 atoms): 114 to 823 s each on 16 vCPUs (AMD EPYC, Intel Xeon).", "HSE06 single point in our DFT code, 4 runs (154 atoms): 477 to 564 s each on 16 vCPUs (AMD EPYC)."]}